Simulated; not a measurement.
{"formula": "Ni9Cu2Ga", "space_group": "P4/mmm", "property": "electric field gradients and quadrupole couplings", "method": {"name": "r²SCAN", "program": "our DFT code", "known_error": "In our tests on 74 crystals, none a known magnet or with a U, 83 quadrupole couplings lay typically 10% from the measured ones, but small ones can be far off, and in four salts with nearly degenerate d orbitals Fe's Mössbauer splittings were mostly 1.6 to 3 times too large."}, "notes": ["The gradients are for atoms at rest. Vzz is the tensor's principal value of largest size. A coupling is the size of eQVzz/h, for the isotope's tabulated quadrupole moment Q (Stone, IAEA, INDC(NDS)-0833, 2021). A site's number counts its element's sites in the structure's order.", "The gradient at Ni1, Ni2, Ni3 and Ni4 is less sure than the known error says. In our repeats of gradients over 0.3 × 10²¹ V/m² that passed our other checks, our DFT code's and VASP's sizes differed by over a quarter at 17 of 48 sites of Ni and 12 of 44 of Ir, against 4% of all others.", "The gradients are those of the magnetic state, whose order, uneven filling of the orbitals or slight distortion can give a site a gradient or an asymmetry that the structure's symmetry forbids. Where it makes a site's atoms differ, the largest is given. An NQR line leaves out the hyperfine field of that order, which would split it.", "The remaining notes are on the crystal's structure and ground state.", "r²SCAN can give a metal moments that are too large, or that the real one lacks, and can choose the wrong order."], "caution": "Some of these results are doubtful; see the notes after them.", "values": {"sites": {"Ni1": {"Vzz_1e21_V_per_m2": -1.47, "asymmetry": 0.0, "isotope": "61Ni", "quadrupole_coupling_size_MHz": 5.75, "highest_NQR_line_MHz": 2.88}, "Ni2": {"Vzz_1e21_V_per_m2": 1.41, "asymmetry": 0.22, "isotope": "61Ni", "quadrupole_coupling_size_MHz": 5.53, "highest_NQR_line_MHz": 2.79}, "Ni3": {"Vzz_1e21_V_per_m2": 1.46, "asymmetry": 0.0, "isotope": "61Ni", "quadrupole_coupling_size_MHz": 5.71, "highest_NQR_line_MHz": 2.85}, "Ni4": {"Vzz_1e21_V_per_m2": -0.25, "asymmetry": 0.76, "isotope": "61Ni", "quadrupole_coupling_size_MHz": 0.977, "highest_NQR_line_MHz": 0.533}, "Cu": {"Vzz_1e21_V_per_m2": 0.02}, "Ga": {"Vzz_1e21_V_per_m2": -0.48, "asymmetry": 0.0, "isotope": "69Ga", "quadrupole_coupling_size_MHz": 1.97, "highest_NQR_line_MHz": 0.986}}}, "structure": {"cell": {"a": 3.514, "c": 10.516}, "sites": [["Ni", "1a", 0, 0, 0], ["Ni", "2e", 0, 0.5, 0.5], ["Ni", "2g", 0, 0, 0.3344], ["Ni", "4i", 0, 0.5, 0.1691], ["Cu", "2h", 0.5, 0.5, 0.3351], ["Ga", "1c", 0.5, 0.5, 0]], "relaxed_in": "r²SCAN", "starting_structure": "a calculated one from the Alexandria database"}, "ground_state": {"method": "r²SCAN", "program": "our DFT code", "energy_above_hull_meV_per_atom": 42, "magnetic_order": "ferromagnetic"}, "notes_on_the_results": {"notes": ["By Löwdin's projections, Cu's d orbitals hold 9.73 electrons, and dxy + dx²−y² − (dxz + dyz)/2 − dz² is 0.00, with z along the axis of Vzz. These counts move charge from anions to cations, so they compare only between sites with like neighbours, and to about 0.03 electron. A positive imbalance makes Vzz more positive, but uneven p orbitals, which aren't counted, often outweigh it.", "At Ni1, Ni2, Ni3, Ni4 and Ga, a coarser mesh of k-points may change the gradient by up to a quarter, or by 0.04 × 10²¹ V/m² where it is small.", "At Cu the asymmetry comes out as 0.00, with Vzz along c, and 63Cu's coupling and highest NQR line as 0.087 and 0.043 MHz. Only Vzz is given as a value, and it shows only that the gradient is near zero, since in a metal so small a one may be mostly the k-mesh's noise."]}, "run_times": {"this_property": ["Our DFT code, r²SCAN single point with electric field gradients, 2 runs (12 atoms, spin-polarised): 36 s (726 k-points) and 47 s (1,352 k-points) on 16 vCPUs (AMD EPYC).", "Our DFT code, r²SCAN single point (12 atoms, 726 k-points, spin-polarised): 53 s on 16 vCPUs (AMD EPYC).", "Together these used 36 vCPU-minutes."]}}